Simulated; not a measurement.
{"property": "hyperfine couplings of a paramagnetic defect, as ESR and ENDOR would see them", "host": "diamond", "formula": "C", "defect": "Li on a site of C", "symbol": "Li_C", "charge": 1, "spin_S": "1", "method": "Every coupling is calculated by DFT, and not measured, in the plane-wave PAW program VASP 6.6.1 (a patched build), with the tensors as in Szász, Hornos, Marsman and Gali (Phys. Rev. B 88, 075202). Each is under its method's name: the screened hybrid HSE06; DD-PBE0, an unscreened hybrid with a share of 1/ε∞ = 0.173 of exact exchange (with ε∞ from r²SCAN in our DFT code); the meta-GGA r²SCAN; or the GGA PBEsol. With less exact exchange a trapped carrier tends to spread further. The cell has 216 sites, on r²SCAN's lattice from our DFT code, with the Γ point alone, a cutoff of 435 eV and the PAW files C and Li_sv_GW. The starting structure and the spin came from an earlier search over sites, shapes and spins, in r²SCAN and HSE06 in our DFT code. HSE06 relaxed it at that spin, aiming at forces under 0.05 eV/Å. Each method was then made self-consistent at that one structure and spin, from HSE06's orbitals. The contact term includes VASP's perturbative term for the core's polarisation at C, which VASP finds with a GGA's potential in every method. The calculation is scalar-relativistic, with no spin–orbit coupling, and so has no g shift and no orbital term. It has no vibrations either. Nuclear spins, moments and abundances are from EasySpin's table, after Stone (IAEA INDC(NDS)-0658 and 0650).", "lab_check": "For nuclei other than transition-metal guests' own, the method passed its check against 73 measured couplings of 45 centres: HSE06's median error in a coupling's size was 7%, with 65 within 30%. DD-PBE0's was 7%, r²SCAN's 10% and PBEsol's 19%. HSE06's median error in 16 measured quadrupole couplings' sizes was 8%, and 58 of 71 centres had the point group of their source's model. Signs weren't checked, and many of the measured values were read from abstracts or from others' tables. Another 8 measured centres have no finished calculation.", "known_error": "In tests in HSE06 on a few centres, the largest coupling of the atom with the most spin changed by up to 7% in a cell twice as large (5 centres, in SiC, AlN, Si₃N₄ and HfO₂), by up to 3% with a higher cutoff and finer grids (9 centres), and by under 1% when relaxed further (10). In the first two of those tests, weaker couplings changed by up to 11% and 6%. All of those were at the Γ point. For five more centres in smaller cells of InGaZnO₄, In₂O₃ and ZnO, three of them at a mean-value point, the higher cutoff and finer grids changed none by over 4%. In narrower gaps the spin reaches further, and the errors are larger: for Se⁺ in Si, in PBEsol, 512 sites on a mesh changed the nearest Si's coupling by about 20%, and a weaker one by over a factor of two. Each PAW file was tested on a few small radicals or free ions, against all-electron X2C in PySCF in the same functional, with the coupling's operator by our own code. Each isotope below has VASP's error in a for the worst test with s-like spin, and for the worst with pure p or d spin, whose a comes from polarisation alone, where there was such a test. Those errors are percentages of the all-electron HSE06 value, and a positive one lies on the side away from zero. With p or d spin, much of r²SCAN's and PBEsol's difference from HSE06 in a is this error in the core's treatment, so b and the atoms' spins compare the functionals more fairly. The field gradients weren't tested in that way. Quadrupole couplings of B, Zn, Ga, Ge and In may be somewhat off. Searching 47 defects again, with three times the random moves, found a state that was over 0.1 eV lower at 5 of their 154 stable charges (3%), all in oxides.", "definitions": "Couplings are for H = S·A·I, with the state's whole spin S, and include the sign of the isotope's magnetic moment. The isotropic part a is the contact term. The axial part b is half of the dipolar principal value of largest size, so an axial tensor has a + 2b along its axis and a − b across it. At g = 2, 28.0 MHz splits a line by 1 mT. Vzz is the electric field gradient's principal value of largest size, and η is |Vxx − Vyy|/|Vzz|. In the methods other than HSE06, b and Vzz are from the principal values whose axes lie nearest to HSE06's. An atom's spin is the net spin, in electrons, of all the space that is nearer to it than to any other atom, so a vacancy's is shared among its neighbours. The parts by angular momentum are those within its PAW sphere, which misses much of a diffuse orbital and can take in some of a neighbour's. Places are in Å from the defect's middle. They and the axes are in the Cartesian frame of the primitive cell below. A small v is a vacancy.", "notes": ["Another state, with Sz = 0, was relaxed too, and in HSE06 lies 0.12 eV above this one. That one has opposed spins, and so is a mixture of spin states, whose own energies usually lie further apart.", "In HSE06 the opposed spins add to -0.41, with up to -0.33 on one atom. If that is a further unpaired electron, and not just polarisation, one determinant isn't a pure spin state, and these couplings lack the projection on to one, which can change them by a third or more.", "The quadrupole coupling of Li may be somewhat too large. "], "structure_in_HSE06": {"in_words": "One Li lies 0.61 Å from a 4-fold site of C, with 10 C at 1.73 to 2.43 Å.", "atoms_as_element_x_y_z_spin": ["Li 0.00 0.00 0.00 0.22", "C 0.67 -0.67 -1.44 0.50", "C 0.67 1.44 0.67 0.50", "C -1.44 -0.67 0.67 0.50", "C 1.43 -1.43 -0.38 0.01", "C 1.43 0.38 1.44 0.01", "C -0.38 -1.43 1.44 0.01", "C -1.30 1.30 -1.29 -0.33"]}, "spin_on_all_atoms_by_element": {"HSE06": {"C": 1.78, "Li": 0.22}, "DD-PBE0": {"C": 1.79, "Li": 0.21}, "r²SCAN": {"C": 1.79, "Li": 0.21}, "PBEsol": {"C": 1.82, "Li": 0.18}}, "isotopes": {"⁷Li": {"I": "3/2", "γ/2π_MHz/T": 16.548, "Q_barn": -0.04, "natural_abundance_percent": 92.41, "tests_on_radicals": {"with s-like spin": {"all_electron_a_in_HSE06_MHz": 385, "VASP's_error_percent": {"HSE06": -5, "r²SCAN": -7, "PBEsol": -4}}}}, "¹³C": {"I": "1/2", "γ/2π_MHz/T": 10.708, "natural_abundance_percent": 1.07, "tests_on_radicals": {"with s-like spin": {"all_electron_a_in_HSE06_MHz": 288, "VASP's_error_percent": {"HSE06": 1, "r²SCAN": 9, "PBEsol": 5}}, "with pure p spin": {"all_electron_a_in_HSE06_MHz": 83.2, "VASP's_error_percent": {"HSE06": 5, "r²SCAN": 40, "PBEsol": 19}}, "VASP's_error_in_b_in_HSE06_percent": 3}}}, "about_the_shells": "No symmetry was imposed on the runs. The approximate point group has those of the crystal's operations that keep the nearby atoms within 0.07 Å (0.2 Å in a flexible network, if its bonds match), and the main spins and their couplings within 15%, in HSE06 or on a mesh if one was run. Spins and tensors are averaged over it, since the supercell and its k-point often have less symmetry than the defect. Where they split like nuclei by more than that, the group found is too low. A shell is the nuclei of one element that lie about as far from the defect's middle and whose principal values match within about 5% of the largest, by symmetry or by chance. Its values are their mean, and its place, neighbours and axis are those of one of them. Only the defect's own atoms, those with the most spin and the most strongly coupled are given, and none that lies nearly as close to the defect's image in the next cell. The values are for one frozen structure, whose spin can be gathered on fewer atoms than ESR finds. A real centre that hops or tunnels between like distortions shows their average, and one on another of the host's sites may differ.", "approximate_point_group": "C3v", "shells": [{"nucleus": "⁷Li", "count": 1, "role": "the defect's own", "place_Å": "0.00 0.00 0.00", "from_the_nearest_atom_with_the_most_spin_Å": 1.73, "neighbours": "10 C at 1.73 to 2.43 Å", "spin_on_each_atom": {"HSE06": 0.223, "DD-PBE0": 0.214, "r²SCAN": 0.21, "PBEsol": 0.182}, "spin_in_its_sphere_in_HSE06": {"s": 0.019, "p": 0.067, "d": 0.002}, "isotropic_a_MHz": {"HSE06": 76.5, "DD-PBE0": 63.0, "PBEsol": 20.0}, "axial_b_MHz": {"HSE06": -6.59, "DD-PBE0": -6.21, "r²SCAN": -6.17, "PBEsol": -4.76}, "principal_values_in_HSE06_MHz": [83.0, 83.0, 63.3], "axis_of_b_in_HSE06": "0.58 -0.58 0.58", "quadrupole_coupling_eQVzz/h_MHz": {"HSE06": -0.09, "DD-PBE0": -0.1, "r²SCAN": -0.08, "PBEsol": -0.15}}, {"nucleus": "¹³C", "count": 3, "role": "the one with the most spin in HSE06", "place_Å": "0.67 -0.67 -1.44", "neighbours": "3 C at 1.47 to 1.52 Å and 1 Li at 1.73 Å", "spin_on_each_atom": {"HSE06": 0.503, "DD-PBE0": 0.475, "r²SCAN": 0.49, "PBEsol": 0.371}, "spin_in_its_sphere_in_HSE06": {"s": 0.023, "p": 0.335}, "isotropic_a_MHz": {"HSE06": 42.3, "DD-PBE0": 36.9, "r²SCAN": 58.7, "PBEsol": 23.2}, "core's_part_of_a_in_HSE06_MHz": -36.5, "axial_b_MHz": {"HSE06": 31.2, "DD-PBE0": 29.7, "r²SCAN": 31.6, "PBEsol": 23.1}, "principal_values_in_HSE06_MHz": [105, 11.5, 10.7], "axis_of_b_in_HSE06": "-0.58 0.58 0.58"}, {"nucleus": "¹³C", "count": 1, "place_Å": "-1.30 1.30 -1.29", "from_the_nearest_atom_with_the_most_spin_Å": 2.78, "neighbours": "3 C at 1.51 Å and 1 Li at 2.24 Å", "spin_on_each_atom": {"HSE06": -0.33, "DD-PBE0": -0.274, "r²SCAN": -0.287, "PBEsol": -0.092}, "spin_in_its_sphere_in_HSE06": {"s": -0.017, "p": -0.195}, "isotropic_a_MHz": {"HSE06": -36.3, "DD-PBE0": -28.6, "r²SCAN": -38.0, "PBEsol": -8.16}, "core's_part_of_a_in_HSE06_MHz": 20.5, "axial_b_MHz": {"HSE06": -17.6, "DD-PBE0": -14.8, "r²SCAN": -15.9, "PBEsol": -5.33}, "principal_values_in_HSE06_MHz": [-71.5, -18.8, -18.8], "axis_of_b_in_HSE06": "0.58 -0.58 0.58"}, {"nucleus": "¹³C", "count": 6, "place_Å": "0.54 -2.34 -3.05", "from_the_nearest_atom_with_the_most_spin_Å": 2.33, "neighbours": "4 C at 1.53 to 1.55 Å", "spin_on_each_atom": {"HSE06": 0.044, "DD-PBE0": 0.043, "r²SCAN": 0.044, "PBEsol": 0.039}, "spin_in_its_sphere_in_HSE06": {"s": 0.005, "p": 0.029}, "isotropic_a_MHz": {"HSE06": 15.1, "DD-PBE0": 14.1, "r²SCAN": 16.5, "PBEsol": 10.9}, "core's_part_of_a_in_HSE06_MHz": -2.92, "axial_b_MHz": {"HSE06": 3.02, "DD-PBE0": 2.97, "r²SCAN": 3.09, "PBEsol": 2.65}, "principal_values_in_HSE06_MHz": [21.2, 12.2, 12.0], "axis_of_b_in_HSE06": "-0.47 0.62 0.63"}, {"nucleus": "¹³C", "count": 3, "place_Å": "2.33 -2.33 -1.26", "from_the_nearest_atom_with_the_most_spin_Å": 2.36, "neighbours": "4 C at 1.54 to 1.55 Å", "spin_on_each_atom": {"HSE06": 0.041, "DD-PBE0": 0.04, "r²SCAN": 0.041, "PBEsol": 0.037}, "spin_in_its_sphere_in_HSE06": {"s": 0.005, "p": 0.027}, "isotropic_a_MHz": {"HSE06": 14.1, "DD-PBE0": 13.4, "r²SCAN": 15.5, "PBEsol": 11.0}, "core's_part_of_a_in_HSE06_MHz": -2.69, "axial_b_MHz": {"HSE06": 2.88, "DD-PBE0": 2.83, "r²SCAN": 2.93, "PBEsol": 2.56}, "principal_values_in_HSE06_MHz": [19.9, 11.3, 11.2], "axis_of_b_in_HSE06": "0.61 -0.61 -0.50"}, {"nucleus": "¹³C", "count": 3, "place_Å": "-3.03 1.24 -3.02", "from_the_nearest_atom_with_the_most_spin_Å": 4.45, "neighbours": "4 C at 1.54 to 1.57 Å", "spin_on_each_atom": {"HSE06": -0.026, "DD-PBE0": -0.022, "r²SCAN": -0.025, "PBEsol": -0.009}, "spin_in_its_sphere_in_HSE06": {"s": -0.003, "p": -0.018}, "isotropic_a_MHz": {"HSE06": -7.9, "DD-PBE0": -6.5, "r²SCAN": -8.03, "PBEsol": -2.41}, "core's_part_of_a_in_HSE06_MHz": 1.8, "axial_b_MHz": {"HSE06": -1.68, "DD-PBE0": -1.46, "r²SCAN": -1.65, "PBEsol": -0.63}, "principal_values_in_HSE06_MHz": [-11.3, -6.25, -6.18], "axis_of_b_in_HSE06": "0.59 -0.54 0.59"}, {"nucleus": "¹³C", "count": 6, "place_Å": "-0.35 2.17 1.45", "from_the_nearest_atom_with_the_most_spin_Å": 1.47, "neighbours": "4 C at 1.47 to 1.55 Å", "spin_on_each_atom": {"HSE06": 0.006, "DD-PBE0": 0.008, "r²SCAN": 0.004, "PBEsol": 0.015}, "spin_in_its_sphere_in_HSE06": {"s": -0.003, "p": -0.004}, "isotropic_a_MHz": {"HSE06": -9.03, "DD-PBE0": -8.03, "r²SCAN": -8.0, "PBEsol": -5.42}, "core's_part_of_a_in_HSE06_MHz": 0.2, "axial_b_MHz": {"HSE06": 1.24, "DD-PBE0": 1.27, "r²SCAN": 1.32, "PBEsol": 1.29}, "principal_values_in_HSE06_MHz": [-10.9, -9.68, -6.55], "axis_of_b_in_HSE06": "-0.06 0.74 0.66"}, {"nucleus": "¹³C", "count": 3, "place_Å": "1.43 -1.43 -0.38", "from_the_nearest_atom_with_the_most_spin_Å": 1.52, "neighbours": "4 C at 1.52 to 1.56 Å and 1 Li at 2.06 Å", "spin_on_each_atom": {"HSE06": 0.007, "DD-PBE0": 0.008, "r²SCAN": 0.004, "PBEsol": 0.012}, "spin_in_its_sphere_in_HSE06": {"s": -0.002, "p": -0.003}, "isotropic_a_MHz": {"HSE06": -7.15, "DD-PBE0": -6.27, "r²SCAN": -6.28, "PBEsol": -4.01}, "core's_part_of_a_in_HSE06_MHz": 0.12, "axial_b_MHz": {"HSE06": 1.35, "DD-PBE0": 1.35, "r²SCAN": 1.37, "PBEsol": 1.26}, "principal_values_in_HSE06_MHz": [-8.81, -8.2, -4.44], "axis_of_b_in_HSE06": "-0.71 0.71 0.04"}], "zero_field_splitting": {"about": "It's for H = D(Sz² − S(S+1)/3) + E(Sx² − Sy²), and has only the electrons' magnetic dipole interaction, in one spin-polarised determinant. That leaves out spin–orbit coupling, which matters beside heavier atoms, or where two spins share one atom or a diatomic. It isn't corrected for spin contamination, which can change it by tens of per cent. A D or an E under about 150 MHz can be wholly the supercell's, and where E is near D/3, D's sign means little. Unless symmetry makes it zero, a small E beside a large D is rough, and is given only as a bound. It missed its check against 8 measured centres in diamond, SiC and h-BN: HSE06's median error in D's size was 42%, with 6 too large, and PBEsol's was 23%.", "D_MHz": {"HSE06": 6547, "DD-PBE0": 5696, "r²SCAN": 5980, "PBEsol": 3130}, "size_of_E_MHz": {"HSE06": 0, "DD-PBE0": 0, "r²SCAN": 0, "PBEsol": 0}, "axis_in_HSE06": "0.58 -0.58 0.58"}, "agreement_between_methods": {"about": "Each is against HSE06. The overlap is 1 − Σ|s − s′|/Σ(|s| + |s′|) over all atoms, and is 1 where their spins are the same. The counts and the mean are over the shells above that have a principal value of 5 MHz or more in HSE06, and the mean is of the changes' sizes, in the principal value whose axis lies nearest to that of HSE06's largest.", "DD-PBE0": {"overlap_of_the_atoms'_spins": 0.96, "shells_with_the_same_sign_of_a": "8 of 8", "same_strongest_shell": true, "mean_change_in_the_largest_principal_value_percent": 11}, "r²SCAN": {"overlap_of_the_atoms'_spins": 0.97, "shells_with_the_same_sign_of_a": "7 of 7", "same_strongest_shell": true, "mean_change_in_the_largest_principal_value_percent": 8}, "PBEsol": {"overlap_of_the_atoms'_spins": 0.81, "shells_with_the_same_sign_of_a": "8 of 8", "same_strongest_shell": true, "mean_change_in_the_largest_principal_value_percent": 45}}, "host_crystal": {"space_group": "Fd-3m", "primitive_cell_Å": ["0.0000 1.7799 -1.7799", "-1.7799 -1.7799 0.0000", "0.0000 1.7799 1.7799"], "supercell_matrix": [[-3, 0, 3], [-3, 0, -3], [-3, -6, -3]], "nearest_image_Å": 10.7}, "run_times": ["a rough start in PBEsol or PBEsol+U, an HSE06 relaxation, and the couplings in HSE06 and then in the three other methods, in VASP (216 atoms): 7,828 s on 16 vCPUs (AMD EPYC).", "a rough start in PBEsol or PBEsol+U and an HSE06 relaxation of the other state, in VASP (216 atoms): 4,348 s on 16 vCPUs (Intel Xeon)."]}